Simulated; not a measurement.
{"series": "Pt(MeCp)* → Pt(cyclo[C(CH2)CHCHCHCH])* + H* (MeCp is methylcyclopentadienyl, C6H7), on the clean faces of conductors", "what_changes": "the face", "about": "These values are gathered from the members' own records, and the series may have further members that aren't given here. A pair of members is compared in the methods that have both. The methods disagree on it if two put it in opposite orders, each by more than any stated margin, and it's otherwise too close to tell if one is within that margin. Signs are counted likewise. A percentage is null where the mean size is within the margin. Agreement between methods doesn't show that they're right.", "quantities": [{"quantity": "the reaction's energy, in eV", "methods_and_checks": ["Plane-wave PAW DFT. rev-vdW-DF2 made the structures and vibrations, from starts that learned potentials proposed, and r²SCAN+rVV10, optB88-vdW and RPBE are single points on those structures. optB88-vdW is close kin to rev-vdW-DF2, so their agreement shows little, and RPBE has no dispersion, so it binds large fragments too weakly. A star marks what is adsorbed. Each fragment is alone in its cell on a clean face, where a film that grows is crowded and rough. Energies are electronic, with no zero-point energy unless they say so. Against 9 binding energies of H, O and small molecules on Ru, Rh and Ir, derived from measurements, the mean absolute error was 0.33 eV (29% of the mean size) in rev-vdW-DF2, 0.49 (43%) in r²SCAN+rVV10, 0.33 (29%) in optB88-vdW and 0.29 (25%) in RPBE. In rev-vdW-DF2, all of them were too strong. RPBE's error is mostly that of NH₃ and two alkanes, which it binds too weakly or not at all. In rev-vdW-DF2, 7 differences between them of over 0.2 eV (0.61 on average) were 25% off, and 100% had the right sign. So rev-vdW-DF2 missed our pass mark (0.2 eV and 25%, with differences under 50% off and 85% right in sign). Trends between faces are barely tested. No measured case had a halogen, a precursor or a large ligand, or was on Mo or a compound. In all 26 whole reactions that were checked against tabulated enthalpies (of metal halides, carbonyls and RuO₄), all four methods put the way from the gaseous precursor to the film too far uphill, by a mean 1.6 to 1.9 eV a molecule (47% to 57% of the mean size). Their spread doesn't show this error, and how it's shared among the steps is unknown."], "members": [{"member": "Pt(111)", "note": "Pt(cyclo[C(CH2)CHCHCHCH])* has a ring that lies on the slab, and holds its Pt by only one carbon, so it's well on the way to splitting.", "rev-vdW-DF2": -0.06, "r²SCAN+rVV10": -0.35, "optB88-vdW": 0.09, "RPBE": 0.84}, {"member": "PtSi(011)", "rev-vdW-DF2": -0.85, "r²SCAN+rVV10": -1.09, "optB88-vdW": -0.83, "RPBE": -0.75}], "agreement": {"margin": 0.05, "all methods but RPBE": {"on_each_member's_sign": {"agree": 1, "disagree": 1}, "on_each_pair's_order": {"agree": 1, "disagree": 0}}, "all methods": {"on_each_member's_sign": {"agree": 1, "disagree": 1}, "on_each_pair's_order": {"agree": 1, "disagree": 0}}, "r²SCAN+rVV10 against rev-vdW-DF2": {"on_each_member's_sign": {"agree": 2, "disagree": 0}, "on_each_pair's_order": {"agree": 1, "disagree": 0}, "mean_difference": -0.265, "mean_absolute_difference_as_percent_of_the_mean_size": 58.2, "mean_absolute_difference_in_changes_between_members_as_percent_of_their_mean_size": 6.3}, "optB88-vdW against rev-vdW-DF2": {"on_each_member's_sign": {"agree": 1, "disagree": 1}, "on_each_pair's_order": {"agree": 1, "disagree": 0}, "mean_difference": 0.085, "mean_absolute_difference_as_percent_of_the_mean_size": 18.7, "mean_absolute_difference_in_changes_between_members_as_percent_of_their_mean_size": 16.5}, "RPBE against rev-vdW-DF2": {"on_each_member's_sign": {"agree": 1, "disagree": 1}, "on_each_pair's_order": {"agree": 1, "disagree": 0}, "mean_difference": 0.5, "mean_absolute_difference_as_percent_of_the_mean_size": 109.9, "mean_absolute_difference_in_changes_between_members_as_percent_of_their_mean_size": 101.3}}}, {"quantity": "the barrier, as the rise from the reactants to the highest of them, the top and the products, in eV", "methods_and_checks": ["Plane-wave PAW DFT. rev-vdW-DF2 made the structures and vibrations, from starts that learned potentials proposed, and r²SCAN+rVV10, optB88-vdW and RPBE are single points on those structures. optB88-vdW is close kin to rev-vdW-DF2, so their agreement shows little, and RPBE has no dispersion, so it binds large fragments too weakly. A star marks what is adsorbed. Each fragment is alone in its cell on a clean face, where a film that grows is crowded and rough. Energies are electronic, with no zero-point energy unless they say so. Against 15 barriers of small molecules on Ru, Rh, Ir and NiAl, derived from measurements (three are those of functionals that match molecular beams, one of them RPBE), the mean absolute error was 0.41 eV (46% of the mean size) in rev-vdW-DF2, 0.50 (55%) in r²SCAN+rVV10, 0.35 (39%) in optB88-vdW and 0.16 (18%) in RPBE. On average rev-vdW-DF2 put the 7 from the gas 0.56 eV (77%) too low, the 5 splittings on the surface 0.29 eV (31%) too low and the 3 recombinations 0.28 eV (22%) too high. In rev-vdW-DF2, 29 differences between them of over 0.2 eV (0.87 on average) were 58% off, and 86% had the right sign. So rev-vdW-DF2 missed our pass mark (0.2 eV and 25%, with differences under 50% off and 85% right in sign). RPBE met it. Trends between faces are barely tested. No measured case had a halogen, a precursor or a large ligand, or was on Mo or a silicide. In all 26 whole reactions that were checked against tabulated enthalpies (of metal halides, carbonyls and RuO₄), all four methods put the way from the gaseous precursor to the film too far uphill, by a mean 1.6 to 1.9 eV a molecule (47% to 57% of the mean size). Their spread doesn't show this error, and how it's shared among the steps is unknown."], "members": [{"member": "Pt(111)", "note": "Pt(cyclo[C(CH2)CHCHCHCH])* has a ring that lies on the slab, and holds its Pt by only one carbon, so it's well on the way to splitting. ", "rev-vdW-DF2": 0.79, "r²SCAN+rVV10": 0.82, "optB88-vdW": 0.78, "RPBE": 0.95}, {"member": "PtSi(011)", "rev-vdW-DF2": 0.59, "r²SCAN+rVV10": 0.58, "optB88-vdW": 0.61, "RPBE": 0.64}], "agreement": {"margin": 0.05, "all methods but RPBE": {"on_each_member's_sign": {"agree": 2, "disagree": 0}, "on_each_pair's_order": {"agree": 1, "disagree": 0}}, "all methods": {"on_each_member's_sign": {"agree": 2, "disagree": 0}, "on_each_pair's_order": {"agree": 1, "disagree": 0}}, "r²SCAN+rVV10 against rev-vdW-DF2": {"on_each_member's_sign": {"agree": 2, "disagree": 0}, "on_each_pair's_order": {"agree": 1, "disagree": 0}, "mean_difference": 0.01, "mean_absolute_difference_as_percent_of_the_mean_size": 2.9, "mean_absolute_difference_in_changes_between_members_as_percent_of_their_mean_size": 20.0}, "optB88-vdW against rev-vdW-DF2": {"on_each_member's_sign": {"agree": 2, "disagree": 0}, "on_each_pair's_order": {"agree": 1, "disagree": 0}, "mean_difference": 0.005, "mean_absolute_difference_as_percent_of_the_mean_size": 2.2, "mean_absolute_difference_in_changes_between_members_as_percent_of_their_mean_size": 15.0}, "RPBE against rev-vdW-DF2": {"on_each_member's_sign": {"agree": 2, "disagree": 0}, "on_each_pair's_order": {"agree": 1, "disagree": 0}, "mean_difference": 0.105, "mean_absolute_difference_as_percent_of_the_mean_size": 15.2, "mean_absolute_difference_in_changes_between_members_as_percent_of_their_mean_size": 55.0}}}]}